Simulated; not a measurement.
{"formula": "HfCoSn", "space_group": "F-43m", "property": "magnetic ground state among collinear orders", "method": {"name": "r²SCAN", "program": "dft", "known_error": "On metals of V to Ni other than oxides and halides in our tests, it told rightly whether a magnet has a net moment or is an antiferromagnet in 82 of 96, made strong magnets' net moments 14% too large on average, and gave moments to 13 of 22 that have no magnetic order. Its competing phases and elements may have used any of our builds. Put on one zero, their energies agreed within 0.13 meV per atom in nine of ten, but about one magnetic run in fifty ended in another state."}, "notes": ["The moments are spins alone, and a site's is that within a sphere whose radius is about 0.4 of its atom's shortest bond.", "The values with spin–orbit coupling rest on a further run, with no atom moved and the spins started along c. All the others leave it out.", "r²SCAN puts the magnetic metals Cr, Fe and Co too low in energy beside many of their compounds, so one that has been made can seem unstable, most of all where that element is among its competing phases.", "Plain r²SCAN's moments in the antiferromagnetic metals that we tested were about right where the measured ones are large, but 1 to 2 μB too high where those are about 2 μB or less. Plain r²SCAN also gives moments, small or large, to many metals that have no magnetic order."], "caution": "Some of these results are doubtful; see the notes after them.", "values": {"magnetic_order": "antiferromagnetic", "kind_of_order_is_decided_in_this_method": true, "net_moment_μB_per_formula_unit": 0.0, "site_moments_μB": {"Co": [1.02, -1.02]}, "with_spin_orbit": {"sizes_of_spin_moments_μB": {"Co": 1.0}}, "without_it_on_the_same_k_points": {"sizes_of_spin_moments_μB": {"Co": 1.01}}, "list_of_orders": [{"order": "the ground state's order (spins opposed in 2/3 of the Co–Co pairs at 4.32 Å and none at 6.10 Å)", "energy_meV_per_magnetic_atom": -18.0}, {"order": "spins opposed in 2/3 of the Co–Co pairs at 4.32 Å and 1/3 at 6.10 Å", "energy_meV_per_magnetic_atom": -15.9}, {"order": "parallel spins", "energy_meV_per_magnetic_atom": 0}, {"order": "spins opposed in half of the Co–Co pairs at 4.32 Å and all at 6.10 Å", "energy_meV_per_magnetic_atom": 27}]}, "structure": {"cell": {"a": 6.109}, "sites": [["Hf", "4a", 0, 0, 0], ["Co", "4c", 0.25, 0.25, 0.25], ["Sn", "4b", 0.5, 0.5, 0.5]], "relaxed_in": "r²SCAN", "starting_structure": "a calculated one from the Alexandria database"}, "ground_state": {"method": "r²SCAN", "program": "dft", "energy_above_hull_meV_per_atom": 38}, "notes_on_the_results": {"notes": ["By their coarse meshes of k-points, the list's energies can be several meV off.", "Another structure of this formula, one from the Materials Project in space group P-62m, lies 24 meV per atom below the crystal.", "Spins are opposed in 2/3 of the Co–Co pairs at 4.32 Å and in none at 6.11 Å. The spins form alternating (100) layers, 3.1 Å apart.", "This is the lowest state found from five collinear starts. The list's distances and energies, per Co, are from rougher runs with fewer k-points, on the structure relaxed from parallel spins. With the two compared states relaxed and with the full k-points, this state lies 16.4 meV per Co below parallel spins. The list leaves out the state without moments, which lies at +83.", "In its magnetic order, a distortion strains the crystal by up to 0.2%, which is averaged out in the structure that is given."]}}